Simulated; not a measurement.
{"formula": "La5Ge3", "space_group": "P6_3/mcm", "property": "relaxed structure and ground state", "method": {"name": "revPBE+D3", "program": "dft", "in_general": "The crystal is relaxed with density functional theory in a plane-wave PAW code, using revPBE+D3, with spin. That is revPBE, a GGA functional, with the D3(BJ) correction for dispersion forces. DFT starts from a learned potential's guess (PET-MAD or PET-OMat) where that lies near the starting structure, and from the starting structure too where the guess goes far. A few collinear magnetic orders are tried wherever a moment survives, and the relaxation keeps the starting symmetry unless such an order lowers it. All this is at 0 K, for perfectly ordered crystals, without zero-point energy, spin–orbit coupling or a Hubbard U."}, "structure": {"cell": {"a": 8.928, "c": 6.727}, "sites": [["La", "4d", "1/3", "2/3", 0], ["La", "6g", 0.2473, 0, 0.25], ["Ge", "6g", 0.6078, 0, 0.25]], "relaxed_in": "revPBE+D3", "starting_structure": "a calculated one from the Materials Project", "before_relaxation": {"space_group": "P6_3/mcm", "cell": {"a": 9.016, "c": 6.963}, "sites": [["La", "4d", "1/3", "2/3", 0], ["La", "6g", 0.2494, 0, 0.25], ["Ge", "6g", 0.6082, 0, 0.25]]}}, "values": {"volume_Å3_per_atom": 29.02, "density_g_per_cm3": 6.53, "formation_energy_eV_per_atom": -0.719, "band_gap_eV": 0.0, "magnetic_order": "none"}, "notes_on_the_results": {"notes": ["Relaxed La₅Ge₃: space group P6_3/mcm, 16 atoms in the primitive cell, 29.02 Å³ per atom, 6.53 g/cm³", "Neighbours: La1 has 6 Ge at 3.22 Å and 8 La (2 at 3.36 and 6 at 3.82 Å). La2 has 5 Ge (2 at 3.07, 1 at 3.22 and 2 at 3.60 Å) and 10 La (6 at 3.82 and 4 at 4.02 Å). Ge has 9 La (2 at 3.07, 5 at 3.22 and 2 at 3.60 Å). The shortest Ge–Ge distance is 3.88 Å.", "Formation energy: −0.719 eV per atom, from double hcp La (space group P6_3/mmc) and Ge (space group Fd-3m).", "Magnetism: no moments. No lower state came from starting with parallel or opposed spins. The first, coarse run had moments, which died in the relaxation.", "Band gap (revPBE+D3): none, so it is a metal. The density of states at the Fermi level, averaged over about 0.1 eV, is 1.27 per eV per atom."]}, "run_times": {"this_calculation": ["revPBE+D3 single point, 12 runs (16 atoms): from 13 s (96 k-points, light settings) to 47 s (96 k-points, spin-polarised, light settings) on 4 vCPUs (AMD EPYC), summing to 6.7 min.", "revPBE+D3 single point, 5 runs (spin-polarised, light settings): from 17 s to 45 s (both of those: 32 atoms, 48 k-points) on 16 vCPUs, summing to 2.3 min.", "revPBE+D3 relaxation, 2 runs (16 atoms, 150 k-points, spin-polarised, 5 steps): 38 to 47 s each on 16 vCPUs.", "revPBE+D3 single point with band energies (16 atoms, 150 k-points, bands at 68 k-points): 13 s on 16 vCPUs (AMD EPYC).", "s-dftd3, D3 dispersion energies at several volumes (16 atoms): 1 s on 4 vCPUs (Intel Xeon).", "Together these used 90 vCPU-minutes."]}}